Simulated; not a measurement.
{"formula": "Hf2MoO4(PO4)2", "space_group": "Pbcn", "property": "relaxed structure and formation energy", "method": {"name": "r²SCAN", "program": "dft", "known_error": "On oxides and halides in our tests, it missed measured formation enthalpies by 0.07 eV per atom and volumes by 1% on average. Its competing phases and elements may have used any of our builds. Put on one zero, their energies agreed within 0.13 meV per atom in nine of ten, but about one magnetic run in fifty ended in another state."}, "notes": ["A learned potential took the relaxation's first steps, and DFT finished it. No distortion of lower symmetry was looked for, except any that an order of spins or orbitals brings, so the crystal may be unstable against one.", "The values with spin–orbit coupling rest on a further run, with no atom moved. All the others leave it out.", "The hull is built from a list of measured and predicted phases of these elements, in the same method. Most of those were relaxed by a learned potential and then loosely by DFT, which in a few left the potential's cell as it was.", "In our tests the cohesive energies of 22 transition metals missed by 0.4 eV per atom on average, and a compound carries its elements' errors in proportion.", "A label such as O1 counts that element's sites, in the structure's order.", "The formation energy is relative to hcp Hf, bcc Mo, black P (measured enthalpies usually start from red P or else from white P, which lies higher) and O₂ molecules.", "Our list of phases has no other structure of this formula, so none was compared.", "In a wide-gap oxide of Ti, V, Nb, Ta, Mo or W, the gap in r²SCAN is typically 0 to 15% below the measured edge of absorption, by our tests."], "structure": {"cell": {"a": 12.316, "b": 9.174, "c": 9.339}, "sites": [["Hf", "8d", 0.13, 0.2263, 0.0479], ["Mo", "4c", 0, 0.5382, 0.25], ["P", "8d", 0.1439, 0.1163, 0.3945], ["O", "8d", 0.028, 0.1701, 0.4167], ["O", "8d", 0.0698, 0.3502, 0.8728], ["O", "8d", 0.0939, 0.4261, 0.1603], ["O", "8d", 0.1517, 0.0467, 0.9279], ["O", "8d", 0.1772, 0.1412, 0.2379], ["O", "8d", 0.2201, 0.1996, 0.4945]], "relaxed_in": "r²SCAN", "before_relaxation": {"source": "a guess, made by putting other elements into another crystal's structure, and relaxing or resizing it with learned potentials", "space_group": "Pbcn", "cell": {"a": 12.424, "b": 9.176, "c": 9.31}, "sites": [["Hf", "8d", 0.1286, 0.2266, 0.0454], ["Mo", "4c", 0, 0.5364, 0.25], ["P", "8d", 0.1433, 0.1187, 0.3952], ["O", "8d", 0.03, 0.1761, 0.4219], ["O", "8d", 0.0719, 0.3517, 0.8698], ["O", "8d", 0.0928, 0.426, 0.1575], ["O", "8d", 0.1486, 0.0446, 0.9279], ["O", "8d", 0.1737, 0.1423, 0.237], ["O", "8d", 0.2226, 0.1991, 0.4928]]}}, "values": {"formation_energy_eV_per_atom": -2.887, "energy_above_hull_meV_per_atom": 0, "cohesive_energy_eV_per_atom": 6.37, "band_gap_eV": 3.7, "gap_is_direct": true, "least_direct_gap_eV": 3.7, "density_g_per_cm3": 4.45, "volume_Å3_per_atom": 15.52, "magnetic_order": "none", "formation_energy_with_spin_orbit_eV_per_atom": -2.885, "band_gap_with_spin_orbit_eV": 3.69, "least_direct_gap_with_spin_orbit_eV": 3.69, "dimensions_of_bonding": 3, "is_polar": false, "nearest_neighbours_Å": {"P–O": 1.52, "Mo–O": 1.76, "Hf–O": 2.01}, "neighbours": {"Hf": "6 O at 2.01 to 2.16 Å [HfO₆ octahedron, angles 81 to 98°]", "Mo": "4 O at 1.76 Å [MoO₄ tetrahedron]", "P": "4 O (1 at 1.52, 2 at 1.53 and 1 at 1.54 Å)", "O1, O4, O5 and O6": "1 P at 1.52 to 1.54 Å and 1 Hf at 2.01 to 2.04 Å (P–O–Hf 145 to 176°)", "O2 and O3": "1 Mo at 1.76 Å and 1 Hf at 2.13 to 2.16 Å (Mo–O–Hf 150 to 169°)"}, "shortest_distances_of_other_pairs_Å": {"Hf–Mo": 3.78}, "lowest_mixture_of_other_formulas": [{"formula": "Hf2O(PO4)2", "space_group": "C2/m", "share_of_atoms": 0.765, "formation_energy_eV_per_atom": -3.12, "structure_is_from": "the Materials Project"}, {"formula": "MoO3", "space_group": "P2_1/c", "share_of_atoms": 0.235, "formation_energy_eV_per_atom": -2.069, "structure_is_from": "the Materials Project"}], "energy_above_that_mixture_meV_per_atom": -14}, "notes_on_the_results": {"notes": ["Through its 6 O, Hf shares corners with 2 Mo and 4 P. Through its 4 O, Mo shares corners with 4 Hf. Through its 4 O, P shares corners with 4 Hf.", "The MoO₃ in the mixture lies 28 meV per atom below a measured form, which is in space group Pnma (COD 9014987).", "The relaxed crystal is itself among the listed phases, one built by analogy with a form of Zr₂MoP₂O₁₂.", "No moments survive from a start with parallel spins.", "The band gap is direct, at Γ. The conduction bands are as low at a point near k = (0, 0.33, 0), to within 0.01 eV. Here k is in the reciprocal axes of the conventional cell."]}, "run_times": {"relaxation_and_ground_state": ["The learned potential PET-MAD, first guess at the structure, which DFT may not use (68 atoms): 16 s on 4 vCPUs (Intel Xeon).", "r²SCAN single point, 2 runs (68 atoms): 15 s (8 k-points, spin-polarised) and 38 s (36 k-points) on 16 vCPUs (AMD EPYC).", "r²SCAN single point (68 atoms, 8 k-points): 28 s on 4 vCPUs (AMD EPYC).", "r²SCAN relaxation (68 atoms, 8 k-points, 5 steps): 15 s on 16 vCPUs (AMD EPYC).", "r²SCAN single point with band energies, 2 runs (68 atoms, 8 k-points): 13 s (bands at 11 k-points) and 61 s (bands at 48 k-points) on 16 vCPUs.", "r²SCAN+SOC single point with band energies, 2 runs (68 atoms, 8 k-points, bands at 13 k-points): 60 s to 1.8 min each on 16 vCPUs.", "Together these used 85 vCPU-minutes."]}}